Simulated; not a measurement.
{"formula": "Ag5PSe6", "space_group": "C2/m", "property": "electric field gradients and quadrupole couplings", "method": {"name": "r²SCAN", "program": "dft", "known_error": "In our tests on 74 crystals, 83 quadrupole couplings of various elements lay typically 10% from the measured ones, and within 25% four times in five, though small ones can be far off."}, "notes": ["The gradients are for atoms at rest. Vzz is the tensor's principal value of largest size. A site's number counts its element's sites in the structure's order."], "caution": "Some of these results are doubtful; see the notes after them.", "values": {"sites": {"Ag1": {"Vzz_1e21_V_per_m2": 5.3, "asymmetry": 0.36, "Vzz_axis": "at 88° to its shortest bond (to Se)"}, "Ag2": {"Vzz_1e21_V_per_m2": -5.86, "asymmetry": 0.18, "Vzz_axis": "towards a neighbouring Se"}, "Ag3": {"Vzz_1e21_V_per_m2": 3.91, "asymmetry": 0.5, "Vzz_axis": "at 88° to its shortest bond (to Se)"}, "P": {"Vzz_1e21_V_per_m2": 0.4, "asymmetry": 0.09}, "Se1": {"Vzz_1e21_V_per_m2": 11.6, "asymmetry": 0.02}, "Se2": {"Vzz_1e21_V_per_m2": 14.9, "asymmetry": 0.38}}}, "structure": {"cell": {"a": 6.874, "b": 11.525, "c": 6.722, "beta": 111.46}, "sites": [["Ag", "2a", 0, 0, 0], ["Ag", "4g", 0, 0.3432, 0], ["Ag", "4h", 0, 0.1728, 0.5], ["P", "2d", 0, 0.5, 0.5], ["Se", "4i", 0.2515, 0, 0.7009], ["Se", "8j", 0.2168, 0.3452, 0.7523]], "relaxed_in": "r²SCAN", "starting_structure": "a calculated one from the Alexandria database"}, "ground_state": {"method": "r²SCAN", "program": "dft", "energy_above_hull_meV_per_atom": 100, "magnetic_order": "none"}, "notes_on_the_results": {"notes": ["By Löwdin's projections, Ag1's d orbitals hold 9.82 electrons, and dxy + dx²−y² − (dxz + dyz)/2 − dz² is −0.08, with z along the axis of Vzz; Ag2's d orbitals hold 9.78 electrons, and dxy + dx²−y² − (dxz + dyz)/2 − dz² is +0.09, with z along the axis of Vzz; Ag3's d orbitals hold 9.78 electrons, and dxy + dx²−y² − (dxz + dyz)/2 − dz² is −0.10, with z along the axis of Vzz. These counts move charge from anions to cations, so they compare only between sites with like neighbours, and to about 0.03 electron. A positive imbalance makes Vzz more positive, but uneven p orbitals, which aren't counted, often outweigh it.", "At P, Se1 and Se2, a coarser mesh of k-points may change the gradient by up to a quarter, or by 0.04 × 10²¹ V/m² where it is small."]}, "run_times": {"this_property": ["r²SCAN single point with electric field gradients, 2 runs (12 atoms): 13 s (360 k-points) and 33 s (768 k-points) on 16 vCPUs (Intel Xeon).", "r²SCAN single point (12 atoms, 360 k-points): 15 s on 16 vCPUs (AMD EPYC).", "Together these used 16 vCPU-minutes."]}}